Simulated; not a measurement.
{"subject": "A step of wet etching: the Si–Ge bond of SiF₃–Ge(GeH₃)₃, attacked in water by HF₂⁻, with 3 further water molecules", "context": "The cluster is a free molecule that stands for one site of SiGe, with no lattice to hold it. The etchant is met in buffered and dilute HF. Clusters and etchants are crossed systematically, so this needn't be a workable etch, and one step's rate isn't a film's etch rate.", "cluster_smiles": "F[Si:1](F)(F)[Ge:2]([GeH3])([GeH3])[GeH3]", "etchant_smiles": "[F-:3].F", "numbered_atoms": "1 is the centre, 2 leaves it, and 3 or an atom like it attacks. Protons on N, O, S and halogens are free to move, so the names are of the starting forms.", "total_charge": -1, "method": {"search": "A learned potential (OrbMol-v2), with a correction for the solvent that we fitted to DFT, searched at random for the complexes, intermediates and saddles, with protons passing directly or by way of the other molecules. It kept only paths on which the named etchant breaks the named bond, though a water may bind the centre too, and which leave the cluster's other bonds whole. So an attack by another of the molecules, on another bond or on a capping group may be faster. Most of that search ran on a quicker network that we taught to copy the potential, which then refined the lowest. All structures are closed shells, so no path by way of radicals, or of the solid's own electrons and holes, was searched.", "structures_and_vibrations": "B3LYP-D4 in PySCF, in a C-PCM continuum of water with SMD's radii (but at least 2 Å for metals), then converged the lowest candidates, followed each saddle downhill to both its ends by relaxations in short steps, and gave the vibrations, by differences of its forces. Its basis is def2-SVP on H to F, and def2-TZVP on heavier atoms without the main groups' f functions, with diffuse functions on N, chalcogens and halogens. Every structure, vibration and energy here is from DFT or beyond. ", "energies": "Final energies are single points by PySCF, in the def2-TZVPD basis with density fitting, in SMD's continuum of water at 25 °C, with SMD18's radii for Br and I and at least 2 Å for each metal. Elements past Kr have def2's scalar-relativistic core potentials, and there is no other relativity, no spin–orbit coupling and no counterpoise correction. The second continuum is C-PCM, with 1.2 times the van der Waals radii (1.32 Å for H, and at least 2.4 Å for metals) and no surface tensions. The values in a vacuum are on the same structures. There most ions with two or more negative charges don't bind their last electrons, which only the basis holds in.", "charges_and_bond_orders": "Charges, Wiberg's bond orders (both in intrinsic atomic orbitals) and frontier levels are ωB97M-V's in SMD. Atoms are numbered by their lines in that point's own structure, and angles are in degrees.", "free_energies": "A free energy adds to each method's energy the zero-point and thermal terms of a rigid rotor and harmonic oscillator, with Grimme's free-rotor entropy for soft modes, at 1 mol/L. Each state is the lowest arrangement that was found for it, with no symmetry number or entropy of conformers, so values are for one bond. Changes of conformer and of hydrogen bonds, the moves of protons away from an intermediate's centre or within the reactants' and products' complexes, and a metal's uptake of water are all taken to be fast.", "barriers_and_rates": "The barrier is the largest rise in free energy along the path, from the separate reactants, their complex, or any intermediate that is reached before that rise's top. B3LYP-D4, with estimated thermal terms, judges which minima off the path are so reached. But where such a minimum seemed deep enough to raise the barrier, and its way in lay within about 30 kJ/mol of that top, ωB97M-V at 25 °C settles it for all methods. Every method's barrier is along the path that is lowest by ωB97M-V, which needn't be its own lowest. Rates are Eyring's, with no tunnelling or recrossing. The continuum is that of pure water at 25 °C at every temperature, which is a rough stand-in for a hot or concentrated bath, and its own entropy is counted in the energy. Bringing molecules together costs a gas's entropy here, so a barrier from the separate reactants probably grows too fast with temperature, by roughly 15 kJ/mol in 100 K, and these rates give no reliable activation energy."}, "known_errors": "These calculations missed their check against measurements, in every method. On 31 measured rates of molecules in water, ωB97M-V's barriers are 13 kJ/mol (17%) off on average, which is over a hundredfold in rate. It orders 49 of 53 clearly different pairs of molecules' rates rightly, but its differences are about as far off as the measured ones are large. Against 19 etch rates of Si, Ge and their compounds, each taken as one site's barrier, it's 27 kJ/mol (30%) off, and orders only 16 of 21 clear pairs rightly, so it doesn't predict selectivities. Its 22 activation energies are 30 kJ/mol (51%) too low on average. No molecule tested an oxidation, fluoride's attack on Si, or any bond of Si or Ge but Si–O, and nothing tested HfO₂, ZrO₂, a low-k film or any III–V compound but AlN. For bonds of Ge, ωB97M-V rightly makes SiGe slower than Si in TMAH, but with a barrier 40 kJ/mol (46%) too high. That of Ge in H₂O₂ is 57 (83%) too high, which wrongly makes it slower than Si there, though it really etches far faster. In our own tests, three new searches in place of the one, with an earlier and less thorough way of following them up, moved 102 barriers by 4 kJ/mol (6%) on average, 13 of them by over 10, and by at most 26. Converging and vibrating the structures again in a triple-zeta basis on every atom moved 21 smaller cases' barriers by 1.2 kJ/mol (1.4%) on average, and by at most 4. The forces leave out the grid's response. Adding it, on a finer grid, moved 34 structures' free energies by 0.3 kJ/mol on average (0.4% of a typical barrier), and by at most 3.", "separate_reactants": {"about": "The zero of every level is the cluster alone at 1 mol/L, and the etchant together with its waters at 1 mol/L, each in the continuum. The etchant's waters are arranged as in a further search, for forms with fewer hydrogen bonds, whose softer vibrations lower the free energy. ", "cluster": {"centre": "Si2", "centre's_charge": 1.72, "centre's_neighbours": [{"atoms": "Si2–Ge5", "group": "Ge(Ge)(Ge)(Ge), which leaves", "length_ang": 2.363, "bond_order": 0.94, "charge": -0.24}, {"atoms": "Si2–F1", "group": "F", "length_ang": 1.61, "bond_order": 0.64, "charge": -0.58, "hydrogen_bonds_accepted": 0, "angle_from_the_leaving_atom": 115}, {"atoms": "Si2–F3", "group": "F", "length_ang": 1.61, "bond_order": 0.64, "charge": -0.58, "hydrogen_bonds_accepted": 0, "angle_from_the_leaving_atom": 114}, {"atoms": "Si2–F4", "group": "F", "length_ang": 1.61, "bond_order": 0.64, "charge": -0.58, "hydrogen_bonds_accepted": 0, "angle_from_the_leaving_atom": 115}], "highest_filled_eV": -9.524, "lowest_empty_eV": 0.9, "imaginary_modes_counted_as_real_per_cm": ["24i"]}, "etchant_with_its_waters": {"molecules": "HF₂⁻ + 3 H₂O", "highest_filled_eV": -11.33, "imaginary_modes_counted_as_real_per_cm": ["52i"]}}, "mechanism": "associative: the centre takes a new group, and the bond breaks afterwards", "lowest_path_found": [{"point": "the reactants' complex", "molecules": "Ge₄SiH₉F₃ + HF₂⁻ + 3 H₂O", "free_energy_at_25_C_kJ_per_mol": {"ωB97M-V": 32.4, "PBE0-D3(BJ)": 40.2, "r²SCAN-D4": 30.4, "LC-ωPBE-D3(BJ)": 39.9, "ωB97M-V in C-PCM": 36.1}, "energy_without_thermal_terms_by_ωB97M-V_kJ_per_mol": -44.4, "centre": "Si2", "centre's_charge": 1.7, "centre's_neighbours": [{"atoms": "Si2–Ge5", "group": "Ge(Ge)(Ge)(Ge), which leaves", "length_ang": 2.369, "bond_order": 0.92, "charge": -0.21}, {"atoms": "Si2–F1", "group": "F", "length_ang": 1.637, "bond_order": 0.59, "charge": -0.6, "hydrogen_bonds_accepted": 0, "angle_from_the_leaving_atom": 105}, {"atoms": "Si2–F3", "group": "F", "length_ang": 1.612, "bond_order": 0.64, "charge": -0.58, "hydrogen_bonds_accepted": 0, "angle_from_the_leaving_atom": 121}, {"atoms": "Si2–F4", "group": "F", "length_ang": 1.611, "bond_order": 0.64, "charge": -0.58, "hydrogen_bonds_accepted": 0, "angle_from_the_leaving_atom": 120}]}, {"point": "held point 1", "what": "No lower saddle was found for this part, in which Si2–F9 forms. In its place this is the structure relaxed with Si2–F9 held apart, from which DFT falls to the bonded side when it's let go.", "force_left_on_that_bond_eV_per_ang": 0.04, "free_energy_at_25_C_kJ_per_mol": {"ωB97M-V": 40.9, "PBE0-D3(BJ)": 41.5, "r²SCAN-D4": 35.9, "LC-ωPBE-D3(BJ)": 44.0, "ωB97M-V in C-PCM": 45.3}, "energy_without_thermal_terms_by_ωB97M-V_kJ_per_mol": -32.9, "centre": "Si2", "centre's_charge": 1.71, "centre's_neighbours": [{"atoms": "Si2–Ge5", "group": "Ge(Ge)(Ge)(Ge), which leaves", "length_ang": 2.365, "bond_order": 0.93, "charge": -0.24}, {"atoms": "Si2–F1", "group": "F", "length_ang": 1.615, "bond_order": 0.63, "charge": -0.58, "hydrogen_bonds_accepted": 0, "angle_from_the_leaving_atom": 111}, {"atoms": "Si2–F3", "group": "F", "length_ang": 1.607, "bond_order": 0.65, "charge": -0.57, "hydrogen_bonds_accepted": 0, "angle_from_the_leaving_atom": 116}, {"atoms": "Si2–F4", "group": "F", "length_ang": 1.607, "bond_order": 0.64, "charge": -0.57, "hydrogen_bonds_accepted": 0, "angle_from_the_leaving_atom": 117}, {"atoms": "Si2–F9", "group": "F", "length_ang": 3.279, "bond_order": 0, "charge": -0.62, "hydrogen_bonds_accepted": 2, "angle_from_the_leaving_atom": 82}]}, {"point": "intermediate 1", "what": "an adduct", "molecules": "Ge₄SiH₉F₄⁻ + HF + 3 H₂O", "free_energy_at_25_C_kJ_per_mol": {"ωB97M-V": 0.6, "PBE0-D3(BJ)": 3.3, "r²SCAN-D4": -3.7, "LC-ωPBE-D3(BJ)": 4.9, "ωB97M-V in C-PCM": -2.3}, "energy_without_thermal_terms_by_ωB97M-V_kJ_per_mol": -82.7, "centre": "Si2", "centre's_charge": 1.74, "centre's_neighbours": [{"atoms": "Si2–Ge5", "group": "Ge(Ge)(Ge)(Ge), which leaves", "length_ang": 2.393, "bond_order": 0.85, "charge": -0.24}, {"atoms": "Si2–F1", "group": "F", "length_ang": 1.703, "bond_order": 0.51, "charge": -0.65, "hydrogen_bonds_accepted": 0, "angle_from_the_leaving_atom": 90}, {"atoms": "Si2–F3", "group": "F", "length_ang": 1.642, "bond_order": 0.6, "charge": -0.6, "hydrogen_bonds_accepted": 0, "angle_from_the_leaving_atom": 122}, {"atoms": "Si2–F4", "group": "F", "length_ang": 1.733, "bond_order": 0.47, "charge": -0.62, "hydrogen_bonds_accepted": 1, "angle_from_the_leaving_atom": 92}, {"atoms": "Si2–F9", "group": "F", "length_ang": 1.657, "bond_order": 0.57, "charge": -0.58, "hydrogen_bonds_accepted": 1, "angle_from_the_leaving_atom": 125}]}, {"point": "saddle 1", "what": "Between the two ends of its descents, Si2–F9 forms and H28 moves from F9 to O12.", "unstable_mode_per_cm": "103i", "that_mode_mostly_changes": ["Si2–F9", "O12–H28"], "free_energy_at_25_C_kJ_per_mol": {"ωB97M-V": 16.7, "PBE0-D3(BJ)": 26.4, "r²SCAN-D4": 8.1, "LC-ωPBE-D3(BJ)": 29.9, "ωB97M-V in C-PCM": 8.8}, "energy_without_thermal_terms_by_ωB97M-V_kJ_per_mol": -65.8, "centre": "Si2", "centre's_charge": 1.75, "centre's_neighbours": [{"atoms": "Si2–Ge5", "group": "Ge(Ge)(Ge)(Ge), which leaves", "length_ang": 2.422, "bond_order": 0.81, "charge": -0.2}, {"atoms": "Si2–F1", "group": "F", "length_ang": 1.691, "bond_order": 0.52, "charge": -0.64, "hydrogen_bonds_accepted": 0, "angle_from_the_leaving_atom": 89}, {"atoms": "Si2–F3", "group": "F", "length_ang": 1.715, "bond_order": 0.49, "charge": -0.61, "hydrogen_bonds_accepted": 1, "angle_from_the_leaving_atom": 91}, {"atoms": "Si2–F4", "group": "F", "length_ang": 1.681, "bond_order": 0.55, "charge": -0.59, "hydrogen_bonds_accepted": 1, "angle_from_the_leaving_atom": 160}, {"atoms": "Si2–F9", "group": "FH", "length_ang": 2.423, "bond_order": 0.14, "charge": -0.56, "hydrogen_bonds_accepted": 0, "angle_from_the_leaving_atom": 82}, {"atoms": "Si2–F10", "group": "F", "length_ang": 1.655, "bond_order": 0.56, "charge": -0.62, "hydrogen_bonds_accepted": 0, "angle_from_the_leaving_atom": 102}], "other_changing_bonds": [{"atoms": "F9–H28", "length_ang": 1.077, "bond_order": 0.47}, {"atoms": "O12–H28", "length_ang": 1.294, "bond_order": 0.35}]}, {"point": "intermediate 2", "what": "an adduct", "molecules": "Ge₄SiH₉F₅²⁻ + H₃O⁺ + 2 H₂O", "free_energy_at_25_C_kJ_per_mol": {"ωB97M-V": -4.5, "PBE0-D3(BJ)": 5.1, "r²SCAN-D4": -16.5, "LC-ωPBE-D3(BJ)": 10.3, "ωB97M-V in C-PCM": -7.3}, "energy_without_thermal_terms_by_ωB97M-V_kJ_per_mol": -97.3, "centre": "Si2", "centre's_charge": 1.79, "centre's_neighbours": [{"atoms": "Si2–Ge5", "group": "Ge(Ge)(Ge)(Ge), which leaves", "length_ang": 2.474, "bond_order": 0.7, "charge": -0.23}, {"atoms": "Si2–F1", "group": "F", "length_ang": 1.702, "bond_order": 0.5, "charge": -0.65, "hydrogen_bonds_accepted": 0, "angle_from_the_leaving_atom": 92}, {"atoms": "Si2–F3", "group": "F", "length_ang": 1.739, "bond_order": 0.46, "charge": -0.62, "hydrogen_bonds_accepted": 1, "angle_from_the_leaving_atom": 90}, {"atoms": "Si2–F4", "group": "F", "length_ang": 1.722, "bond_order": 0.49, "charge": -0.61, "hydrogen_bonds_accepted": 1, "angle_from_the_leaving_atom": 176}, {"atoms": "Si2–F9", "group": "F", "length_ang": 1.769, "bond_order": 0.43, "charge": -0.6, "hydrogen_bonds_accepted": 1, "angle_from_the_leaving_atom": 88}, {"atoms": "Si2–F10", "group": "F", "length_ang": 1.7, "bond_order": 0.5, "charge": -0.65, "hydrogen_bonds_accepted": 0, "angle_from_the_leaving_atom": 93}]}, {"point": "saddle 2", "what": "Between the two ends of its descents, Si2–Ge5 breaks.", "unstable_mode_per_cm": "24i", "that_mode_mostly_changes": ["Si2–Ge5"], "free_energy_at_25_C_kJ_per_mol": {"ωB97M-V": 9.7, "PBE0-D3(BJ)": 17.8, "r²SCAN-D4": -1.4, "LC-ωPBE-D3(BJ)": 44.2, "ωB97M-V in C-PCM": 9.2}, "energy_without_thermal_terms_by_ωB97M-V_kJ_per_mol": -76.4, "centre": "Si2", "centre's_charge": 2.07, "centre's_neighbours": [{"atoms": "Si2–Ge5", "group": "Ge(Ge)(Ge)(Ge), which leaves", "length_ang": 3.621, "bond_order": 0.07, "charge": -0.42}, {"atoms": "Si2–F1", "group": "F", "length_ang": 1.643, "bond_order": 0.58, "charge": -0.61, "hydrogen_bonds_accepted": 0, "angle_from_the_leaving_atom": 78}, {"atoms": "Si2–F3", "group": "F", "length_ang": 1.663, "bond_order": 0.56, "charge": -0.63, "hydrogen_bonds_accepted": 0, "angle_from_the_leaving_atom": 84}, {"atoms": "Si2–F4", "group": "F", "length_ang": 1.622, "bond_order": 0.6, "charge": -0.6, "hydrogen_bonds_accepted": 0, "angle_from_the_leaving_atom": 176}, {"atoms": "Si2–F9", "group": "F", "length_ang": 1.705, "bond_order": 0.5, "charge": -0.59, "hydrogen_bonds_accepted": 1, "angle_from_the_leaving_atom": 84}, {"atoms": "Si2–F10", "group": "F", "length_ang": 1.641, "bond_order": 0.58, "charge": -0.6, "hydrogen_bonds_accepted": 0, "angle_from_the_leaving_atom": 70}]}, {"point": "intermediate 3", "what": "an intermediate with the bond broken and a new group on the centre", "molecules": "SiF₅⁻ + Ge₄H₉⁻ + H₃O⁺ + 2 H₂O", "free_energy_at_25_C_kJ_per_mol": {"ωB97M-V": -4.0, "PBE0-D3(BJ)": 0.3, "r²SCAN-D4": -19.2, "LC-ωPBE-D3(BJ)": 25.2, "ωB97M-V in C-PCM": -11.4}, "energy_without_thermal_terms_by_ωB97M-V_kJ_per_mol": -84.6, "centre": "Si2", "centre's_charge": 2.1, "centre's_neighbours": [{"atoms": "Si2–Ge5", "group": "Ge(Ge)(Ge)(Ge), which leaves", "length_ang": 4.523, "bond_order": 0, "charge": -0.41}, {"atoms": "Si2–F1", "group": "F", "length_ang": 1.623, "bond_order": 0.61, "charge": -0.59, "hydrogen_bonds_accepted": 0, "angle_from_the_leaving_atom": 59}, {"atoms": "Si2–F3", "group": "F", "length_ang": 1.665, "bond_order": 0.56, "charge": -0.63, "hydrogen_bonds_accepted": 0, "angle_from_the_leaving_atom": 100}, {"atoms": "Si2–F4", "group": "F", "length_ang": 1.624, "bond_order": 0.61, "charge": -0.6, "hydrogen_bonds_accepted": 0, "angle_from_the_leaving_atom": 168}, {"atoms": "Si2–F9", "group": "F", "length_ang": 1.71, "bond_order": 0.5, "charge": -0.6, "hydrogen_bonds_accepted": 1, "angle_from_the_leaving_atom": 79}, {"atoms": "Si2–F10", "group": "F", "length_ang": 1.633, "bond_order": 0.59, "charge": -0.58, "hydrogen_bonds_accepted": 1, "angle_from_the_leaving_atom": 63}]}, {"point": "saddle 3", "what": "Between the two ends of its descents, H28 moves from O12 to Ge5.", "unstable_mode_per_cm": "1266i", "that_mode_mostly_changes": ["O12–H28", "Ge5–H28"], "free_energy_at_25_C_kJ_per_mol": {"ωB97M-V": -9.8, "PBE0-D3(BJ)": -7.1, "r²SCAN-D4": -30.4, "LC-ωPBE-D3(BJ)": 11.9, "ωB97M-V in C-PCM": -19.5}, "energy_without_thermal_terms_by_ωB97M-V_kJ_per_mol": -75.7, "note": "By ωB97M-V, with the thermal terms, it lies under a neighbouring minimum, and so is no barrier from that side.", "centre": "Si2", "centre's_charge": 2.1, "centre's_neighbours": [{"atoms": "Si2–Ge5", "group": "Ge(Ge)(Ge)(Ge), which leaves", "length_ang": 4.539, "bond_order": 0, "charge": -0.3}, {"atoms": "Si2–F1", "group": "F", "length_ang": 1.635, "bond_order": 0.58, "charge": -0.58, "hydrogen_bonds_accepted": 1, "angle_from_the_leaving_atom": 65}, {"atoms": "Si2–F3", "group": "F", "length_ang": 1.702, "bond_order": 0.51, "charge": -0.6, "hydrogen_bonds_accepted": 1, "angle_from_the_leaving_atom": 80}, {"atoms": "Si2–F4", "group": "F", "length_ang": 1.666, "bond_order": 0.55, "charge": -0.63, "hydrogen_bonds_accepted": 0, "angle_from_the_leaving_atom": 100}, {"atoms": "Si2–F9", "group": "F", "length_ang": 1.625, "bond_order": 0.61, "charge": -0.6, "hydrogen_bonds_accepted": 0, "angle_from_the_leaving_atom": 168}, {"atoms": "Si2–F10", "group": "F", "length_ang": 1.625, "bond_order": 0.61, "charge": -0.6, "hydrogen_bonds_accepted": 0, "angle_from_the_leaving_atom": 56}], "other_changing_bonds": [{"atoms": "Ge5–H28", "length_ang": 1.876, "bond_order": 0.51}, {"atoms": "O12–H28", "length_ang": 1.233, "bond_order": 0.4}], "other_imaginary_modes_counted_as_real_per_cm": ["14i", "1i"]}, {"point": "the products' complex", "molecules": "SiH₂OF₅⁻ + Ge₄H₁₀ + 2 H₂O", "free_energy_at_25_C_kJ_per_mol": {"ωB97M-V": -115.0, "PBE0-D3(BJ)": -89.6, "r²SCAN-D4": -115.8, "LC-ωPBE-D3(BJ)": -100.0, "ωB97M-V in C-PCM": -104.3}, "energy_without_thermal_terms_by_ωB97M-V_kJ_per_mol": -202.5, "centre": "Si2", "centre's_charge": 2.02, "centre's_neighbours": [{"atoms": "Si2–Ge5", "group": "GeH(Ge)(Ge)(Ge), which leaves", "length_ang": 5.812, "bond_order": 0, "charge": 0.01}, {"atoms": "Si2–F1", "group": "F", "length_ang": 1.686, "bond_order": 0.52, "charge": -0.65, "hydrogen_bonds_accepted": 0}, {"atoms": "Si2–F3", "group": "F", "length_ang": 1.685, "bond_order": 0.52, "charge": -0.65, "hydrogen_bonds_accepted": 0}, {"atoms": "Si2–F4", "group": "F", "length_ang": 1.719, "bond_order": 0.48, "charge": -0.62, "hydrogen_bonds_accepted": 1}, {"atoms": "Si2–F9", "group": "F", "length_ang": 1.677, "bond_order": 0.54, "charge": -0.64, "hydrogen_bonds_accepted": 0}, {"atoms": "Si2–F10", "group": "F", "length_ang": 1.687, "bond_order": 0.52, "charge": -0.65, "hydrogen_bonds_accepted": 0}, {"atoms": "Si2–O12", "group": "OH₂", "length_ang": 1.91, "bond_order": 0.38, "charge": -0.69, "hydrogen_bonds_accepted": 0}], "imaginary_modes_counted_as_real_per_cm": ["10i"]}], "barrier": {"at_25_C_kJ_per_mol": {"ωB97M-V": 40.9, "PBE0-D3(BJ)": 41.5, "r²SCAN-D4": 35.9, "LC-ωPBE-D3(BJ)": 44.2, "ωB97M-V in C-PCM": 45.3}, "range_over_the_methods_kJ_per_mol": 9.4, "that_range_as_percent_of_ωB97M-V's_barrier": 23, "by_ωB97M-V_it_runs": "from the separate reactants to held point 1", "its_parts_by_ωB97M-V_kJ_per_mol": {"energy_in_a_vacuum": -45.4, "the_continuum": 12.5, "zero_point_energy": 7.8, "thermal_enthalpy": -4.8, "minus_T_times_entropy": 70.7}, "the_same_rise_by_the_structures'_B3LYP-D4_kJ_per_mol": 47.0}, "rates": [{"celsius": 25, "barrier_by_ωB97M-V_kJ_per_mol": 40.9, "log10_of_the_rate_per_second_with_1_mol_per_L_of_etchant": {"ωB97M-V": 5.6, "PBE0-D3(BJ)": 5.5, "r²SCAN-D4": 6.5, "LC-ωPBE-D3(BJ)": 5.1, "ωB97M-V in C-PCM": 4.9}, "log10_of_the_dilute_rate_constant_from_the_separate_reactants_by_ωB97M-V_L_per_mol_s": 5.6}, {"celsius": 80, "barrier_by_ωB97M-V_kJ_per_mol": 53.4, "log10_of_the_rate_per_second_with_1_mol_per_L_of_etchant": {"ωB97M-V": 5.0, "PBE0-D3(BJ)": 4.9, "r²SCAN-D4": 5.7, "LC-ωPBE-D3(BJ)": 4.3, "ωB97M-V in C-PCM": 4.3}}], "other_minima": [{"point": "intermediate 4", "what": "an adduct", "molecules": "Ge₄SiH₁₁OF₄⁻ + HF + 2 H₂O", "free_energy_at_25_C_kJ_per_mol": {"ωB97M-V": 0.6, "PBE0-D3(BJ)": 9.6, "r²SCAN-D4": -5.8, "LC-ωPBE-D3(BJ)": 11.1, "ωB97M-V in C-PCM": -0.2}, "energy_without_thermal_terms_by_ωB97M-V_kJ_per_mol": -87.1, "centre": "Si2", "centre's_charge": 1.78, "centre's_neighbours": [{"atoms": "Si2–Ge5", "group": "Ge(Ge)(Ge)(Ge), which leaves", "length_ang": 2.487, "bond_order": 0.7, "charge": -0.25}, {"atoms": "Si2–F1", "group": "F", "length_ang": 1.727, "bond_order": 0.47, "charge": -0.61, "hydrogen_bonds_accepted": 1, "angle_from_the_leaving_atom": 90}, {"atoms": "Si2–F3", "group": "F", "length_ang": 1.696, "bond_order": 0.5, "charge": -0.64, "hydrogen_bonds_accepted": 0, "angle_from_the_leaving_atom": 90}, {"atoms": "Si2–F4", "group": "F", "length_ang": 1.691, "bond_order": 0.52, "charge": -0.64, "hydrogen_bonds_accepted": 0, "angle_from_the_leaving_atom": 90}, {"atoms": "Si2–F10", "group": "F", "length_ang": 1.686, "bond_order": 0.53, "charge": -0.64, "hydrogen_bonds_accepted": 0, "angle_from_the_leaving_atom": 178}, {"atoms": "Si2–O11", "group": "OH₂", "length_ang": 1.939, "bond_order": 0.37, "charge": -0.7, "hydrogen_bonds_accepted": 0, "angle_from_the_leaving_atom": 91}], "imaginary_modes_counted_as_real_per_cm": ["23i"]}, {"point": "intermediate 5", "what": "an adduct", "molecules": "Ge₄SiH₁₁OF₃ + HF₂⁻ + 2 H₂O", "free_energy_at_25_C_kJ_per_mol": {"ωB97M-V": 26.1, "PBE0-D3(BJ)": 21.7, "r²SCAN-D4": 12.9, "LC-ωPBE-D3(BJ)": 24.4, "ωB97M-V in C-PCM": 14.2}, "energy_without_thermal_terms_by_ωB97M-V_kJ_per_mol": -50.9, "centre": "Si2", "centre's_charge": 1.72, "centre's_neighbours": [{"atoms": "Si2–Ge5", "group": "Ge(Ge)(Ge)(Ge), which leaves", "length_ang": 2.388, "bond_order": 0.85, "charge": -0.23}, {"atoms": "Si2–F1", "group": "F", "length_ang": 1.708, "bond_order": 0.49, "charge": -0.65, "hydrogen_bonds_accepted": 0, "angle_from_the_leaving_atom": 91}, {"atoms": "Si2–F3", "group": "F", "length_ang": 1.702, "bond_order": 0.5, "charge": -0.65, "hydrogen_bonds_accepted": 0, "angle_from_the_leaving_atom": 93}, {"atoms": "Si2–F4", "group": "F", "length_ang": 1.644, "bond_order": 0.6, "charge": -0.6, "hydrogen_bonds_accepted": 0, "angle_from_the_leaving_atom": 124}, {"atoms": "Si2–O11", "group": "OH₂", "length_ang": 1.732, "bond_order": 0.57, "charge": -0.74, "hydrogen_bonds_accepted": 0, "angle_from_the_leaving_atom": 122}]}], "ways_into_side_wells": [{"from": "intermediate 1", "to": "intermediate 4", "point": "saddle 4", "what": "Between the two ends of its descents, Si2–O11 forms.", "unstable_mode_per_cm": "60i", "that_mode_mostly_changes": ["Si2–O11"], "free_energy_at_25_C_kJ_per_mol": {"ωB97M-V": 17.4, "PBE0-D3(BJ)": 26.4, "r²SCAN-D4": 11.5, "LC-ωPBE-D3(BJ)": 28.8, "ωB97M-V in C-PCM": 8.4}, "energy_without_thermal_terms_by_ωB97M-V_kJ_per_mol": -65.1, "centre": "Si2", "centre's_charge": 1.74, "centre's_neighbours": [{"atoms": "Si2–Ge5", "group": "Ge(Ge)(Ge)(Ge), which leaves", "length_ang": 2.418, "bond_order": 0.82, "charge": -0.21}, {"atoms": "Si2–F1", "group": "F", "length_ang": 1.69, "bond_order": 0.52, "charge": -0.63, "hydrogen_bonds_accepted": 0, "angle_from_the_leaving_atom": 91}, {"atoms": "Si2–F3", "group": "F", "length_ang": 1.726, "bond_order": 0.48, "charge": -0.61, "hydrogen_bonds_accepted": 1, "angle_from_the_leaving_atom": 89}, {"atoms": "Si2–F4", "group": "F", "length_ang": 1.675, "bond_order": 0.55, "charge": -0.59, "hydrogen_bonds_accepted": 1, "angle_from_the_leaving_atom": 157}, {"atoms": "Si2–F10", "group": "F", "length_ang": 1.651, "bond_order": 0.56, "charge": -0.62, "hydrogen_bonds_accepted": 0, "angle_from_the_leaving_atom": 104}, {"atoms": "Si2–O11", "group": "OH₂", "length_ang": 2.625, "bond_order": 0.12, "charge": -0.76, "hydrogen_bonds_accepted": 0, "angle_from_the_leaving_atom": 81}]}, {"from": "the reactants' complex", "to": "intermediate 5", "point": "held point 2", "what": "No lower saddle was found for this part, in which Si2–O11 forms and H29 moves from F10 to F9. In its place this is the structure relaxed with Si2–O11 held apart, from which DFT falls to the bonded side when it's let go.", "force_left_on_that_bond_eV_per_ang": 0.07, "free_energy_at_25_C_kJ_per_mol": {"ωB97M-V": 41.9, "PBE0-D3(BJ)": 42.6, "r²SCAN-D4": 38.1, "LC-ωPBE-D3(BJ)": 44.4, "ωB97M-V in C-PCM": 39.5}, "energy_without_thermal_terms_by_ωB97M-V_kJ_per_mol": -27.2, "centre": "Si2", "centre's_charge": 1.71, "centre's_neighbours": [{"atoms": "Si2–Ge5", "group": "Ge(Ge)(Ge)(Ge), which leaves", "length_ang": 2.369, "bond_order": 0.93, "charge": -0.23}, {"atoms": "Si2–F1", "group": "F", "length_ang": 1.608, "bond_order": 0.64, "charge": -0.58, "hydrogen_bonds_accepted": 0, "angle_from_the_leaving_atom": 116}, {"atoms": "Si2–F3", "group": "F", "length_ang": 1.608, "bond_order": 0.64, "charge": -0.57, "hydrogen_bonds_accepted": 0, "angle_from_the_leaving_atom": 116}, {"atoms": "Si2–F4", "group": "F", "length_ang": 1.614, "bond_order": 0.63, "charge": -0.58, "hydrogen_bonds_accepted": 0, "angle_from_the_leaving_atom": 112}, {"atoms": "Si2–O11", "group": "OH₂", "length_ang": 3.368, "bond_order": 0, "charge": -0.85, "hydrogen_bonds_accepted": 0, "angle_from_the_leaving_atom": 78}]}], "net_reaction": {"about": "That bond's reaction with the neutral reagent, between separate molecules in the continuum with no explicit water, each at 1 mol/L but for water, which is pure. Against eight measured equilibria, ωB97M-V's net reactions are 28 kJ/mol (109%) too favourable for the four in which HF replaces a borate's OH, and 6 (47%) off on average for the rest. Against the NBS tables (Wagman et al., J. Phys. Chem. Ref. Data 11, Suppl. 2, 1982), ωB97M-V in SMD hydrates a lone HF 14 kJ/mol (43%) too weakly, and a water 4 kJ/mol (16%) too strongly, which by itself makes the side with HF too high.", "smiles": "F + F[Si](F)(F)[Ge]([GeH3])([GeH3])[GeH3] >> F[Si](F)(F)F + [GeH3][GeH]([GeH3])[GeH3]", "free_energy_at_25_C_kJ_per_mol": {"ωB97M-V": -99.6, "PBE0-D3(BJ)": -85.7, "r²SCAN-D4": -105.2, "LC-ωPBE-D3(BJ)": -87.4, "ωB97M-V in C-PCM": -108.5}, "energy_without_thermal_terms_by_ωB97M-V_kJ_per_mol": -86.1}, "other_saddles_or_held_points": {"about": "These are the structures' own B3LYP-D4 energies, with no thermal terms, above the reactants' complex. None is on the paths above.", "list": [{"between": ["intermediate 5", "an adduct"], "is_a_saddle": true, "energy_kJ_per_mol": -10.6, "changing_bonds_ang": ["F–H 1.10", "F–H 1.18", "O–H 1.22", "O–H 1.20"]}, {"between": ["the products' complex", "an intermediate with the bond broken and a new group on the centre"], "is_a_saddle": true, "energy_kJ_per_mol": -2.5, "changing_bonds_ang": ["Ge–H 1.91", "O–H 1.20"]}, {"between": ["an intermediate with the bond broken and a new group on the centre", "an intermediate with the bond broken and a new group on the centre"], "is_a_saddle": true, "energy_kJ_per_mol": 12.4, "changing_bonds_ang": ["O–H 1.16", "O–H 1.25"]}, {"between": ["intermediate 4", "an intermediate with the bond broken and a new group on the centre"], "is_a_saddle": true, "energy_kJ_per_mol": 15.8, "changing_bonds_ang": ["Si–Ge 3.37"]}, {"between": ["intermediate 4", "an intermediate with the bond broken and a new group on the centre"], "is_a_saddle": true, "energy_kJ_per_mol": 16.3, "changing_bonds_ang": ["Si–Ge 3.45", "F–H 1.05", "O–H 1.32"]}]}, "starts_in_the_search": 8711, "doubts": ["Some of these results are doubtful; see the notes after them."], "series": ["SiF₃ bound to a larger piece of Si or SiGe, in which what changes is the group that leaves", "SiF₃–Ge(GeH₃)₃ with each etchant"], "structures_ang": {"the separate cluster": ["F 1.381 2.529 -1.550", "Si 0.359 2.199 -0.351", "F -0.966 3.034 -0.725", "F 0.973 2.987 0.911", "Ge -0.016 -0.105 0.017", "Ge 2.185 -1.148 0.171", "Ge -1.272 -0.265 2.104", "Ge -1.291 -0.909 -1.905", "H 1.997 -2.652 0.444", "H 2.993 -0.519 1.321", "H 2.951 -0.962 -1.153", "H -1.559 -1.750 2.393", "H -0.448 0.329 3.263", "H -2.604 0.498 1.982", "H -0.506 -0.660 -3.206", "H -1.530 -2.421 -1.736", "H -2.648 -0.184 -1.979"], "the reactants' complex": ["F -3.107 -2.044 -0.882", "Si -1.871 -0.997 -1.114", "F -2.637 0.088 -2.028", "F -0.951 -1.909 -2.072", "Ge -1.140 -0.430 1.067", "Ge -1.366 1.980 1.387", "Ge 1.141 -1.245 1.385", "Ge -2.623 -1.599 2.617", "F -0.070 0.534 -1.652", "F -0.618 2.306 -3.131", "O 1.871 1.855 -0.361", "O 3.944 0.250 -1.163", "O 1.970 -0.765 -2.954", "H -1.531 2.719 0.047", "H -2.602 2.266 2.266", "H -0.116 2.524 2.108", "H 1.107 -2.476 2.315", "H 2.001 -0.154 2.052", "H 1.790 -1.655 0.052", "H -4.091 -1.174 2.407", "H -2.525 -3.127 2.426", "H -2.227 -1.268 4.072", "H -0.412 1.550 -2.506", "H 1.110 1.364 -0.753", "H 1.720 1.831 0.596", "H 4.075 -0.428 -0.483", "H 3.243 0.843 -0.791", "H 2.723 -0.478 -2.395", "H 1.192 -0.361 -2.513"], "held point 1": ["F -1.983 -0.670 3.674", "Si -0.776 -0.701 2.601", "F -0.032 -2.086 2.935", "F 0.204 0.452 3.141", "Ge -1.598 -0.479 0.395", "Ge -3.794 -1.550 0.462", "Ge -1.853 1.908 -0.074", "Ge -0.168 -1.631 -1.209", "F 2.105 -0.756 1.038", "F 3.662 -1.472 -0.474", "O 1.724 2.180 -1.912", "O 3.700 0.286 -2.584", "O 1.894 1.850 0.786", "H -3.669 -3.032 0.869", "H -4.425 -1.471 -0.942", "H -4.716 -0.831 1.467", "H -3.340 2.298 0.045", "H -1.371 2.192 -1.509", "H -1.036 2.762 0.914", "H 0.901 -0.687 -1.777", "H -1.085 -2.092 -2.363", "H 0.487 -2.871 -0.578", "H 2.902 -1.138 0.261", "H 0.837 1.888 -2.171", "H 1.737 2.083 -0.925", "H 3.686 -0.349 -1.837", "H 2.989 0.932 -2.375", "H 1.072 2.118 1.225", "H 1.945 0.868 0.916"], "intermediate 1": ["F 2.783 0.728 -0.470", "Si 1.734 0.532 0.857", "F 2.697 1.494 1.775", "F 0.721 0.284 2.241", "Ge -0.087 1.399 -0.431", "Ge -2.277 1.269 0.631", "Ge 0.404 3.766 -0.793", "Ge -0.231 0.396 -2.654", "F 2.168 -1.064 0.947", "F 0.473 -3.747 3.372", "O -0.829 -1.951 2.388", "O 1.341 -2.738 -1.174", "O -1.229 -2.514 -0.212", "H -2.210 1.655 2.125", "H -3.265 2.238 -0.058", "H -2.882 -0.148 0.532", "H 1.754 3.949 -1.522", "H 0.485 4.539 0.544", "H -0.692 4.432 -1.654", "H -0.668 1.445 -3.702", "H 1.126 -0.185 -3.110", "H -1.268 -0.749 -2.686", "H 1.797 -2.224 -0.483", "H -0.061 -2.994 2.955", "H -0.298 -1.126 2.383", "H 1.465 -2.219 -1.985", "H -0.334 -2.587 -0.626", "H -1.624 -1.724 -0.613", "H -0.992 -2.155 1.425"], "saddle 1": ["F -1.150 -0.694 -2.416", "Si -1.295 0.193 -0.984", "F -1.134 1.224 0.376", "F -1.441 1.582 -1.921", "Ge -0.279 -1.642 0.226", "Ge 1.754 -2.510 -0.805", "Ge -1.848 -3.518 0.273", "Ge 0.278 -1.197 2.561", "F 1.029 0.739 -1.397", "F -2.910 -0.087 -0.760", "O -0.470 4.140 -1.595", "O 1.681 2.872 -0.592", "O 0.737 2.513 1.908", "H 2.985 -1.634 -0.475", "H 2.085 -3.945 -0.322", "H 1.635 -2.571 -2.346", "H -1.251 -4.775 0.953", "H -2.276 -3.939 -1.154", "H -3.145 -3.165 1.042", "H 0.566 -2.499 3.348", "H 1.542 -0.312 2.695", "H -0.866 -0.464 3.303", "H -0.380 4.551 -2.468", "H 0.982 3.470 -0.972", "H -0.914 3.283 -1.760", "H 1.468 2.826 0.380", "H 1.250 1.878 2.433", "H 1.342 1.704 -1.034", "H 0.024 1.978 1.503"], "intermediate 2": ["F 0.140 -0.347 -2.815", "Si -0.519 0.370 -1.419", "F -1.151 1.161 -0.005", "F -0.656 1.868 -2.259", "Ge -0.211 -1.708 -0.112", "Ge 1.685 -3.089 -0.815", "Ge -2.100 -3.266 -0.126", "Ge 0.202 -1.344 2.275", "F 1.112 0.856 -0.932", "F -2.096 -0.053 -1.890", "O 0.131 4.290 -1.417", "O 1.570 3.050 0.279", "O -0.099 2.434 2.104", "H 3.016 -2.294 -0.809", "H 1.925 -4.334 0.079", "H 1.514 -3.625 -2.260", "H -1.869 -4.555 0.706", "H -2.453 -3.740 -1.560", "H -3.390 -2.616 0.439", "H 0.582 -2.627 3.060", "H 1.355 -0.335 2.519", "H -1.036 -0.751 2.997", "H -0.609 4.783 -1.030", "H 0.977 2.894 1.109", "H -0.262 3.459 -1.777", "H 1.518 2.163 -0.199", "H 0.279 1.813 2.747", "H 1.025 3.672 -0.344", "H -0.581 1.871 1.455"], "saddle 2": ["F -2.812 -1.053 1.224", "Si -3.236 0.169 0.211", "F -3.387 1.176 1.526", "F -4.818 -0.032 -0.085", "Ge 0.305 0.770 0.668", "Ge 0.610 1.773 -1.588", "Ge 0.825 2.891 1.861", "Ge 2.649 -0.074 0.783", "F -2.707 -0.820 -1.073", "F -2.769 1.457 -0.693", "O -0.176 -2.544 1.489", "O -0.931 -2.748 -0.934", "O 1.079 -1.928 -2.267", "H -0.332 2.979 -1.875", "H 0.284 0.774 -2.747", "H 2.033 2.300 -1.949", "H -0.352 3.912 1.797", "H 2.065 3.709 1.383", "H 1.069 2.687 3.387", "H 2.893 -1.305 -0.152", "H 3.044 -0.620 2.189", "H 3.808 0.901 0.406", "H 0.755 -2.804 1.591", "H -1.636 -2.050 -1.007", "H -0.164 -1.560 1.520", "H -0.617 -2.733 0.055", "H -0.125 -2.422 -1.498", "H 1.785 -1.764 -1.614", "H 0.857 -1.040 -2.605"], "intermediate 3": ["F 3.072 0.117 -1.311", "Si 3.032 1.591 -0.633", "F 2.735 2.302 -2.108", "F 4.411 2.432 -0.462", "Ge -0.514 -1.202 -0.353", "Ge -2.900 -0.898 0.259", "Ge -0.650 0.249 -2.360", "Ge -0.848 -3.335 -1.574", "F 3.317 0.870 0.892", "F 1.641 2.205 -0.039", "O 1.494 -0.607 2.094", "O -0.906 2.307 1.279", "O 0.096 0.999 3.405", "H -3.357 -1.775 1.461", "H -3.958 -1.170 -0.854", "H -3.210 0.562 0.720", "H 0.593 0.137 -3.288", "H -0.752 1.762 -2.013", "H -1.864 -0.020 -3.300", "H -2.010 -3.364 -2.612", "H 0.409 -3.774 -2.380", "H -1.140 -4.536 -0.627", "H 0.887 -0.872 1.298", "H 2.231 -0.071 1.696", "H 0.910 0.053 2.686", "H -1.601 1.751 0.889", "H -0.151 2.228 0.669", "H -0.354 1.512 2.676", "H -0.612 0.546 3.889"], "saddle 3": ["F -0.357 1.838 2.197", "Si -0.933 0.775 3.299", "F 0.638 0.138 3.453", "F -2.463 1.415 3.133", "Ge -0.342 -0.935 -0.864", "Ge -2.248 0.625 -0.787", "Ge -1.478 -2.960 -1.692", "Ge 0.704 -0.146 -2.955", "F -0.907 1.165 4.877", "F -1.461 -0.690 2.837", "O 3.387 0.682 0.334", "O 1.799 -1.117 1.376", "O 1.342 2.450 -0.021", "H -1.815 2.094 -0.545", "H -3.074 0.646 -2.103", "H -3.266 0.290 0.335", "H -0.480 -4.075 -2.105", "H -2.403 -3.606 -0.624", "H -2.379 -2.724 -2.935", "H 1.126 1.349 -2.866", "H -0.191 -0.240 -4.222", "H 2.007 -0.916 -3.306", "H 2.693 1.367 0.145", "H 1.420 -0.691 2.181", "H 3.705 0.393 -0.535", "H 2.473 -0.458 1.002", "H 0.721 2.215 0.692", "H 0.898 -1.080 0.536", "H 0.885 2.196 -0.838"], "the products' complex": ["F -2.455 -0.996 2.710", "Si -1.416 -2.300 2.462", "F -0.332 -3.509 2.011", "F -0.086 -1.289 2.867", "Ge 0.669 1.456 -1.454", "Ge 1.292 3.429 -2.740", "Ge -1.258 0.359 -2.481", "Ge 0.166 2.117 0.840", "F -1.537 -2.840 4.045", "F -2.711 -3.256 1.955", "O 0.930 -2.255 -0.580", "O -1.269 -1.666 0.666", "O 2.251 -1.104 1.501", "H 0.116 4.429 -2.770", "H 2.511 4.146 -2.118", "H 1.644 3.063 -4.199", "H -1.659 1.072 -3.791", "H -2.472 0.396 -1.529", "H -0.953 -1.116 -2.815", "H -0.197 3.617 0.885", "H -1.037 1.331 1.399", "H 1.372 1.891 1.778", "H 2.402 -0.159 1.341", "H 1.544 -1.830 0.073", "H -1.394 -0.706 0.580", "H -0.425 -1.906 0.151", "H 1.002 -1.717 -1.384", "H 1.866 0.476 -1.454", "H 1.436 -1.134 2.049"], "intermediate 4": ["F -1.057 -1.655 1.661", "Si -0.661 -2.045 0.026", "F -0.430 -2.326 -1.631", "F 0.602 -3.068 0.491", "Ge 0.922 -0.129 -0.062", "Ge 0.190 2.213 -0.090", "Ge 2.516 -0.125 1.798", "Ge 2.324 -0.255 -2.065", "F -3.109 1.003 1.159", "F -1.783 -3.302 0.096", "O -2.133 -0.908 -0.520", "O -1.629 0.284 -2.832", "O -1.472 0.649 2.892", "H -0.112 2.767 1.327", "H 1.284 3.144 -0.677", "H -1.085 2.474 -0.931", "H 1.797 0.043 3.163", "H 3.568 1.012 1.726", "H 3.317 -1.449 1.894", "H 3.030 -1.628 -2.204", "H 1.479 -0.081 -3.356", "H 3.440 0.820 -2.140", "H -2.459 -0.225 0.112", "H -0.734 1.273 2.786", "H -1.963 -0.443 -1.395", "H -1.554 1.233 -2.634", "H -1.135 -0.216 2.560", "H -2.427 0.920 1.921", "H -0.726 0.019 -3.076"], "intermediate 5": ["F -0.270 1.712 1.726", "Si -1.453 0.724 0.990", "F -2.618 -0.355 0.379", "F -2.634 1.562 1.768", "Ge -0.628 1.282 -1.180", "Ge -2.051 0.467 -2.980", "Ge 1.566 0.230 -1.394", "Ge -0.294 3.685 -1.425", "F 0.537 -4.186 1.144", "F -1.347 -2.955 1.661", "O -0.799 -0.596 1.901", "O 1.530 -0.584 2.872", "O 2.650 -2.488 1.327", "H -1.496 0.867 -4.366", "H -2.163 -1.073 -2.947", "H -3.481 1.044 -2.866", "H 2.507 0.680 -0.254", "H 1.457 -1.311 -1.326", "H 2.242 0.592 -2.736", "H 0.255 4.028 -2.828", "H 0.713 4.218 -0.381", "H -1.619 4.458 -1.239", "H 1.915 -3.135 1.227", "H -1.082 -1.594 1.771", "H 1.975 0.261 2.703", "H 0.151 -0.537 2.326", "H 2.761 -2.109 0.441", "H 2.007 -1.255 2.308", "H -0.328 -3.633 1.378"], "saddle 4": ["F -0.901 -1.837 1.761", "Si -0.605 -0.196 1.486", "F -0.021 1.385 1.110", "F 0.550 -0.244 2.698", "Ge -1.463 -0.360 -0.769", "Ge -0.130 0.799 -2.455", "Ge -1.654 -2.672 -1.525", "Ge -3.703 0.611 -0.866", "F 3.332 0.661 -0.698", "F -1.885 0.352 2.374", "O 1.519 -1.200 0.314", "O 2.538 2.209 0.947", "O 2.984 0.924 3.286", "H 1.105 -0.033 -2.870", "H -0.950 1.057 -3.742", "H 0.382 2.170 -1.958", "H -0.279 -3.380 -1.443", "H -2.640 -3.489 -0.658", "H -2.133 -2.783 -2.992", "H -4.303 0.564 -2.292", "H -3.698 2.095 -0.424", "H -4.685 -0.136 0.068", "H 2.155 0.419 3.157", "H 1.248 -1.823 -0.377", "H 2.131 -0.581 -0.135", "H 1.569 2.040 0.952", "H 2.833 1.827 1.817", "H 3.691 0.263 3.229", "H 3.014 1.360 0.003"], "held point 2": ["F -3.334 0.840 1.411", "Si -2.982 0.034 0.065", "F -2.882 -1.504 0.520", "F -4.368 0.081 -0.761", "Ge -1.156 0.866 -1.195", "Ge -2.094 1.532 -3.350", "Ge 0.451 -0.946 -1.506", "Ge -0.243 2.808 -0.030", "F 2.149 -3.529 1.618", "F -0.072 -3.014 1.767", "O -0.403 -0.332 2.199", "O 2.188 0.748 2.051", "O 3.768 -1.450 1.594", "H -0.963 2.098 -4.231", "H -2.727 0.323 -4.068", "H -3.170 2.619 -3.158", "H 1.524 -0.930 -0.407", "H -0.270 -2.306 -1.508", "H 1.132 -0.741 -2.875", "H -0.827 4.097 -0.643", "H 1.289 2.822 -0.209", "H -0.574 2.767 1.472", "H 4.155 -1.408 0.706", "H -0.288 -1.290 2.026", "H 2.244 1.309 1.262", "H 0.500 0.048 2.128", "H 3.174 -2.245 1.576", "H 2.772 -0.027 1.853", "H 1.007 -3.270 1.693"]}, "notes_on_the_results": {"doubts": ["For saddle 2: the surface is so flat that the vibrations don't confirm it as a saddle.", "The highest point of the climb is held point 1, and no saddle, so the barrier is only a rough one."]}, "run_times": ["search by a learned potential (OrbMol-v2) plus a model of solvation (29 atoms): 772 s on 32 vCPUs (AMD EPYC).", "convergence of saddles, with the descents to their ends, by B3LYP-D4 in C-PCM water, in PySCF, 11 runs (29 atoms): 831 to 2,786 s each on 16 vCPUs (AMD EPYC, Intel Xeon).", "relaxation of the lowest candidates by B3LYP-D4 in C-PCM water, in PySCF, 8 runs (29 atoms): 1,051 to 1,311 s each on 16 vCPUs (AMD EPYC, Intel Xeon).", "vibrations by B3LYP-D4 in C-PCM water, in PySCF, 13 runs (29 atoms): 1,203 to 2,847 s each on 32 vCPUs (AMD EPYC, Intel Xeon).", "def2-TZVPD single points in PySCF, in four functionals in SMD water, and in ωB97M-V also in C-PCM and a vacuum, 16 runs (29 atoms): 779 to 1,592 s each on 8 vCPUs (AMD EPYC, Intel Xeon).", "search by a learned potential (OrbMol-v2) plus a model of solvation, 4 runs (12 to 17 atoms): 23 to 333 s each on 16 vCPUs (AMD EPYC).", "relaxation of the lowest candidates by B3LYP-D4 in C-PCM water, in PySCF, 2 runs (14 to 17 atoms): 34 to 483 s each on 8 vCPUs (AMD EPYC, Intel Xeon).", "vibrations by B3LYP-D4 in C-PCM water, in PySCF, 2 runs (14 to 17 atoms): 192 to 472 s each on 16 vCPUs (AMD EPYC).", "relaxation of the lowest candidates by B3LYP-D4 in C-PCM water, in PySCF, 6 runs (2 to 12 atoms): 12 to 130 s each on 4 vCPUs (AMD EPYC, Intel Xeon).", "vibrations by B3LYP-D4 in C-PCM water, in PySCF, 5 runs (2 to 12 atoms): 7 to 189 s each on 4 vCPUs (AMD EPYC, Intel Xeon).", "def2-TZVPD single points in PySCF, in four functionals in SMD water, and in ωB97M-V also in C-PCM and a vacuum, 6 runs (2 to 17 atoms): 11 to 491 s each on 4 vCPUs (AMD EPYC, Intel Xeon).", "search by a learned potential (OrbMol-v2) plus a model of solvation, 2 runs (2 to 5 atoms): 11 to 22 s each on 4 vCPUs (AMD EPYC, Intel Xeon)."]}